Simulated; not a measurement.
{"formula": "MgIn14Sn", "space_group": "Amm2", "property": "Mössbauer parameters", "of": {"nucleus": "119Sn"}, "method": {"name": "r²SCAN", "program": "dft", "known_error": "In our tests its isomer shifts missed 27 measured ones by 0.12 mm/s on average, and its splittings were typically a quarter off, and too large for tin(II)."}, "notes": ["The parameters are for atoms at rest. Velocities are for the γ ray of 23.87 keV. The splitting has the sign of eQVzz, for the excited level's tabulated quadrupole moment Q of −132 mb (Stone, IAEA, INDC(NDS)-0833, 2021).", "The isomer shift is against CaSnO₃ or SnO₂, from the density at the nucleus by a straight line that is fitted to the measured shifts of 27 sites. How well it ranks similar crystals hasn't been tested.", "Spin–orbit coupling is left out, which can move the gradients at and beside In and Sn. In our tests it moved some heavy elements' by next to nothing, and Bi's in Bi₂Se₃ by over half.", "The remaining notes are on the crystal's structure and ground state.", "r²SCAN puts grey tin, the reference for Sn, about 0.1 eV per atom too far below white tin, the metal (against the real difference in Mehl et al., arXiv:2010.07168). So a metal's formation energy can be about 0.1 eV too high for each Sn atom, as our fit to measured intermetallics also finds, with a wide scatter. That changes its energy above the hull only where elemental Sn is a competing phase."], "structure": {"cell": {"a": 10.976, "b": 6.558, "c": 11.539}, "sites": [["Mg", "2a", 0, 0, 0], ["In", "2b", 0.5, 0, 0.1663], ["In", "2b", 0.5, 0, 0.6705], ["In", "4c", 0.2454, 0, 0.836], ["In", "4c", 0.2567, 0, 0.3328], ["In", "4d", 0, 0.2497, 0.2493], ["In", "4e", 0.5, 0.2477, 0.9215], ["In", "8f", 0.2435, 0.2499, 0.0845], ["Sn", "2a", 0, 0, 0.4903]], "relaxed_in": "r²SCAN", "starting_structure": "a calculated one from the Alexandria database"}, "values": {"sites": {"Sn": {"isomer_shift_mm_per_s": 2.73, "quadrupole_splitting_mm_per_s": 0.55, "Vzz_1e21_V_per_m2": -6.64, "asymmetry": 0.03, "Vzz_axis": "along b (towards a neighbouring Mg)"}}}, "ground_state": {"method": "r²SCAN", "program": "dft", "energy_above_hull_meV_per_atom": 27, "magnetic_order": "none"}, "notes_on_the_results": {"notes": ["By Löwdin's projections, Sn's valence shell holds 1.58 s and 2.51 p electrons, of which the p orbital along the axis of Vzz holds 0.98 electrons, and the two across it 0.77 each on average. These counts move charge from anions to cations, so they compare only between sites with like neighbours, and to about 0.03 electron. In our tests such counts followed large changes of a gradient, but not always those of about 10%. In a few test crystals an s electron was worth about +3.6 mm/s of shift, and a p electron −0.4."]}, "run_times": {"this_property": ["r²SCAN single point with electric field gradients, 2 runs (16 atoms): 24 s (256 k-points) and 49 s (500 k-points) on 16 vCPUs (AMD EPYC).", "r²SCAN single point (16 atoms, 600 k-points): 52 s on 16 vCPUs (AMD EPYC).", "Together these used 33 vCPU-minutes."]}}